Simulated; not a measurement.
{"formula": "SrCa2MgF8", "space_group": "P2/m", "property": "effective masses", "method": {"name": "r²SCAN without spin–orbit coupling or phonons, as the bare bands' conductivity masses, averaged over each edge's carriers at 300 K", "program": "The DFT code and BoltzTraP2 26.3.1", "known_error": "We have no test on bands as narrow as its holes', whose masses depend strongly on the functional, and whose real carriers often hop as small polarons, while in our tests the electrons' masses of 12 semiconductors were 8% off HSE06's."}, "notes": ["A carrier's mass is the harmonic mean over directions.", "The distance to the next band is the least at one k-point, among the states within 0.1 eV of the edge.", "Coordinates of k are in the reciprocal axes of the conventional cell.", "The remaining notes are on the crystal's structure and ground state.", "The gap of a halide in r²SCAN is typically 25 to 35% too narrow, by our tests."], "values": {"electron_mass_mₑ": 0.56, "electron_masses_by_direction_mₑ": {"at 20° from the normal to the ab plane": 0.54, "at 20° from a": 0.57, "along b": 0.58}, "electron_density_of_states_mass_mₑ": 0.56, "effective_density_of_conduction_states_at_300_K_per_cm3": 1e+19, "conduction_bottom_at": "Γ", "distance_to_the_next_conduction_band_eV": 1.09, "hole_mass_mₑ": 8.3, "hole_masses_by_direction_mₑ": {"at 10° from c": 5.4, "along b": 8.2, "at 10° from the normal to the bc plane": 18}, "hole_density_of_states_mass_mₑ": 12, "effective_density_of_valence_states_at_300_K_per_cm3": 1.1e+21, "valence_top_at": "zone-boundary point k = (0.5, 0.5, 0)", "distance_to_the_next_valence_band_eV": 0.0}, "structure": {"cell": {"a": 3.954, "b": 7.514, "c": 5.381, "beta": 94.02}, "sites": [["Sr", "1a", 0, 0, 0], ["Ca", "2l", 0.5, 0.2653, 0.5], ["Mg", "1b", 0, 0.5, 0], ["F", "2m", 0.4894, 0, 0.7348], ["F", "2n", 0.4453, 0.5, 0.2298], ["F", "4o", 0.0318, 0.2783, 0.7549]], "relaxed_in": "r²SCAN", "starting_structure": "a calculated one from the Alexandria database"}, "ground_state": {"method": "r²SCAN", "program": "dft", "energy_above_hull_meV_per_atom": 81, "magnetic_order": "none"}, "notes_on_the_results": {"notes": ["The valence band comes within 0.02 eV of its top at Γ too."]}, "run_times": {"this_property": ["r²SCAN single point with band energies, 2 runs (12 atoms, 60 k-points): 7 s (bands at 1 k-point) and 18 s (bands at 103 k-points) on 4 vCPUs (AMD EPYC).", "r²SCAN single point with band energies, 4 runs (12 atoms, 60 k-points): from 7 s (bands at 267 k-points) to 10 s (bands at 320 k-points) on 16 vCPUs (AMD EPYC), summing to 35 s.", "BoltzTraP2, band interpolation and Boltzmann transport (12 atoms, 8 bands, 628 irreducible k-points): 11 s on 4 vCPUs (AMD EPYC).", "Together these used 12 vCPU-minutes."]}}